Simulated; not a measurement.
{"material": "amorphous Sb₃₅Ge₇Se₅₈", "family": "selector and phase-change alloys", "design": {"base": "Se", "second": "Ge", "second_percent": 7, "third": "Sb", "third_percent": 35, "fourth": null, "fourth_percent": 0}, "nominal_atomic_percent": {"Ge": 7.0, "Sb": 35.0, "Se": 58.0}, "method": "One cell of this glass, which learned potentials quenched from the melt and DFT then relaxed. One cell's values scatter about the glass's. The melts were cooled under a load, which was chosen to bring six trial glasses near their measured densities. So fast a quench leaves more disorder than a real glass has, and the composition may really crystallise or unmix. VASP then calculated the cells in r²SCAN+rVV10 at one k-point, without spin. A cell counts as relaxed if no force is over 0.15 eV/Å. A learned potential proposes how the ions follow a strain or a field, and directions in which it slides are pinned. That can leave one cell's modulus a fifth too high. The moduli are Voigt's averages, an upper bound. Neighbours are counted within 0.4 Å of the sum of their covalent radii but not across four-membered rings, and their means are over the atoms. The mean bond length averages each kind of bond's median. The formation energy is from the elements' crystals and molecules, whose runs had their own cutoff and k-meshes, with no correction. The electrons' responses are plain r²SCAN's. The spectrum is of independent electrons on a finer mesh, with the empty bands raised by HSE06's shift. Tauc's line is fitted where α is 100,000 to 400,000 per cm. The index is at 1550 nm, from that spectrum alone. The index leaves out the defects' absorption, below the Tauc gap or under 0.25 eV in r²SCAN. A nearly gapless cell's index can be a fifth from the others'.", "check_against_measurements": {"summary": "Against measurements on chalcogenide films and glasses, this method's mean error, and its root-mean-square error in a change, were: density 3% low and 4% (32 cases, and 1 with no value); Young's modulus 14% low and 20% (32 cases); index 7% high and 11% (18 cases); dielectric constant κ 4% high and 24% (8 cases, and 2 with no value); Tauc gap 22% low and 29% (27 cases). Over amorphous materials of all sorts, they were 1% high and 2% for 50 bond lengths, and 1% high and 13% for 53 coordination numbers. Between like materials the Tauc gap did no better than predicting no change. There were too few cases to judge dielectric constant κ. No formation energy or thermal conductivity was compared.", "properties": {"density": {"bar": "met", "least_change_taken_as_resolved": "10%"}, "Young's modulus": {"bar": "missed, with an error in a change of 20%, against a bar of 13% and 44% for predicting no change", "least_change_taken_as_resolved": "22%"}, "refractive index": {"bar": "missed, with an error in a change of 11%, against a bar of 3.5% and 22% for predicting no change", "least_change_taken_as_resolved": "13%"}, "mean bond length": {"bar": "missed, with an error in a change of 2.7% among films, against a bar of 2% and 22% for predicting no change", "least_change_taken_as_resolved": "4%"}, "mean coordination number": {"bar": "missed, with an error in a change of 13% (15% among films), against a bar of 10% and 69% for predicting no change", "least_change_taken_as_resolved": "17%"}}, "failed": {"Tauc gap, between like materials": "an error in a change of 29%, against a bar of 9% and 24% for predicting no change"}}, "atoms_in_the_cell": {"Ge": 7, "Sb": 36, "Se": 59}, "density_g_per_cm3": 5.051, "youngs_modulus_gpa": 19.656, "mean_coordination": 2.686, "mean_bond_length_angstrom": 2.613, "formation_energy_ev_per_atom": -0.173, "static_dielectric_constant": 27.097, "refractive_index": 3.36, "tauc_gap_ev": 1.168, "bulk_modulus_gpa": 17.956, "shear_modulus_gpa": 7.459, "electronic_dielectric_constant": 10.529, "hse06_gap_between_levels_at_gamma_ev": 1.297, "failures": [], "structure_from_the_learned_potential": {"cubic_cell_side_angstrom": 14.531, "positions_angstrom": {"Ge": [[13.935, 2.091, 3.391], [5.415, 11.127, 8.957], [11.611, 5.033, 12.677], [10.604, 1.615, 12.616], [3.759, 2.987, 9.201], [7.749, 3.147, 4.21], [3.239, 10.059, 11.439]], "Sb": [[4.746, 12.164, 5.228], [10.74, 3.597, 1.904], [12.326, 8.767, 14.502], [13.919, 7.027, 10.833], [9.59, 1.756, 9.357], [2.3, 9.929, 0.87], [5.957, 1.638, 6.597], [13.101, 8.78, 7.829], [13.017, 13.413, 6.161], [9.685, 11.619, 5.918], [1.328, 12.378, 12.49], [4.981, 13.467, 0.726], [4.272, 8.439, 3.572], [0.572, 4.625, 9.754], [6.449, 4.752, 0.851], [8.621, 12.867, 12.885], [5.852, 14.504, 10.61], [2.732, 13.946, 8.404], [2.461, 5.312, 1.265], [14.383, 1.412, 10.988], [8.769, 5.35, 8.599], [2.194, 14.222, 3.291], [12.676, 11.855, 9.744], [3.95, 2.47, 13.647], [11.23, 4.763, 6.164], [0.825, 5.986, 5.366], [12.722, 6.409, 4.178], [10.569, 6.871, 1.344], [3.846, 6.463, 12.37], [5.904, 7.623, 9.579], [7.289, 8.261, 5.885], [7.687, 8.429, 1.736], [0.048, 9.885, 4.291], [10.932, 0.849, 3.081], [11.173, 11.512, 12.662], [9.434, 12.014, 2.183]], "Se": [[2.639, 0.151, 0.696], [9.611, 5.856, 13.632], [10.502, 9.038, 12.634], [4.279, 6.984, 0.393], [14.129, 11.228, 7.579], [6.669, 6.804, 3.569], [6.705, 6.044, 7.116], [14.446, 10.559, 11.171], [4.193, 11.359, 14.084], [9.592, 9.55, 3.154], [2.659, 10.861, 3.339], [4.713, 14.505, 3.984], [5.726, 13.043, 7.573], [13.266, 0.344, 1.953], [11.106, 9.846, 9.131], [2.894, 1.733, 11.067], [5.548, 3.622, 4.992], [12.185, 8.796, 5.375], [11.8, 5.111, 10.34], [5.976, 4.06, 12.926], [0.119, 8.28, 2.319], [11.681, 11.429, 0.679], [4.327, 3.508, 1.81], [13.952, 5.149, 7.433], [7.852, 12.743, 4.554], [5.856, 10.173, 2.594], [7.664, 11.487, 0.353], [12.326, 1.739, 5.159], [1.768, 8.033, 12.126], [3.336, 10.049, 8.914], [5.41, 8.716, 12.021], [1.337, 8.411, 6.081], [2.232, 12.736, 6.165], [11.74, 12.118, 4.297], [7.704, 2.488, 1.9], [4.753, 8.837, 6.092], [0.436, 11.565, 0.247], [14.011, 14.25, 12.883], [11.613, 0.581, 10.686], [8.888, 2.886, 11.607], [7.286, 9.667, 8.631], [12.265, 2.923, 13.687], [9.954, 0.13, 14.316], [10.32, 6.966, 7.281], [0.103, 14.443, 8.873], [3.056, 5.249, 9.098], [9.458, 4.862, 4.073], [13.376, 4.163, 2.4], [5.763, 11.956, 11.157], [8.043, 6.686, 10.675], [1.663, 2.196, 3.997], [8.57, 1.663, 5.815], [2.954, 1.822, 7.275], [6.087, 0.405, 13.24], [1.922, 4.321, 13.463], [8.33, 14.067, 9.752], [10.79, 13.601, 7.445], [6.147, 2.999, 8.987], [13.519, 6.293, 13.364]]}}, "structure_relaxed_by_dft": {"cubic_cell_side_angstrom": 14.644, "positions_angstrom": {"Ge": [[14.131, 2.221, 3.359], [5.432, 11.056, 8.926], [11.599, 5.011, 12.828], [10.683, 1.625, 12.496], [4.089, 3.281, 9.72], [7.864, 3.151, 4.187], [3.252, 9.998, 11.481]], "Sb": [[4.389, 11.914, 5.353], [10.68, 3.54, 2.022], [12.324, 9.002, 14.364], [13.849, 6.964, 10.99], [9.253, 1.761, 9.319], [2.285, 9.765, 0.883], [6.184, 1.513, 6.694], [13.234, 9.024, 7.929], [13.356, 13.623, 6.389], [10.124, 11.876, 5.941], [1.225, 12.37, 12.672], [4.916, 13.438, 0.793], [4.745, 8.774, 3.369], [0.488, 4.595, 9.901], [6.362, 4.81, 0.528], [8.406, 13.047, 13.076], [5.777, 14.449, 10.587], [2.638, 14.431, 8.532], [2.576, 5.31, 1.35], [14.393, 1.43, 11.376], [8.872, 5.313, 8.581], [2.106, 14.281, 3.369], [12.771, 12.069, 9.917], [3.77, 2.342, 13.647], [11.293, 4.864, 6.191], [0.763, 5.969, 5.678], [12.885, 6.506, 4.251], [10.743, 6.995, 1.233], [3.598, 6.324, 12.374], [5.836, 7.49, 9.468], [7.321, 8.343, 5.859], [8.406, 8.663, 1.518], [0.095, 9.942, 4.38], [11.078, 0.927, 3.443], [10.859, 11.583, 12.442], [9.777, 12.407, 2.298]], "Se": [[2.546, 14.538, 0.72], [9.601, 5.862, 13.787], [10.437, 9.036, 12.545], [4.374, 6.924, 0.285], [14.394, 11.416, 7.737], [7.057, 7.148, 3.261], [6.885, 5.975, 7.009], [14.403, 10.594, 11.365], [4.434, 11.07, 14.498], [10.053, 9.866, 3.116], [2.605, 10.834, 3.287], [4.677, 14.154, 3.934], [5.89, 12.825, 7.42], [13.324, 0.456, 2.028], [11.187, 10.153, 9.107], [2.659, 1.835, 11.241], [5.649, 3.401, 5.001], [12.332, 8.918, 5.48], [11.73, 5.197, 10.5], [5.747, 3.927, 12.804], [14.626, 8.353, 2.382], [11.75, 11.643, 0.198], [4.471, 3.559, 1.827], [13.848, 5.417, 7.701], [8.365, 13.087, 4.493], [6.356, 10.753, 3.812], [7.752, 11.957, 0.736], [12.716, 1.886, 5.291], [1.658, 8.076, 12.316], [3.363, 9.953, 8.901], [5.325, 8.526, 11.938], [1.349, 8.428, 6.207], [1.963, 13.471, 6.252], [12.2, 12.389, 4.349], [7.915, 2.495, 1.905], [4.698, 8.316, 5.933], [0.421, 11.394, 0.284], [13.996, 14.127, 13.032], [11.766, 0.884, 10.546], [8.859, 2.862, 11.679], [7.283, 9.54, 8.662], [12.228, 2.902, 13.798], [10.101, 0.072, 14.187], [10.423, 7.042, 7.363], [0.099, 0.306, 9.017], [2.821, 5.492, 9.33], [9.511, 4.986, 4.046], [13.422, 4.293, 2.447], [5.719, 11.897, 11.151], [7.861, 6.452, 10.687], [1.805, 2.257, 3.77], [8.86, 1.736, 5.742], [3.337, 2.139, 7.584], [5.805, 0.277, 13.216], [1.795, 4.373, 13.713], [8.302, 14.028, 9.986], [10.995, 13.825, 7.532], [6.75, 2.762, 8.932], [13.469, 6.318, 13.522]]}}, "run_times": ["melt and quench on a learned NEP in LAMMPS, and an anneal on PET-MAD-S 1.6, 6 runs (98 to 102 atoms): 696 to 1,176 s each on 4 vCPUs (AMD EPYC, Intel Xeon).", "r²SCAN+rVV10 relaxation in VASP, 6 runs (98 to 102 atoms): 946 to 1,990 s each on 16 vCPUs (AMD EPYC, Intel Xeon).", "r²SCAN response to a field in VASP, 4 runs (98 to 102 atoms): 1,075 to 3,259 s each on 16 vCPUs (AMD EPYC, Intel Xeon).", "r²SCAN+rVV10 force constants in VASP, 4 runs (98 to 102 atoms): 559 to 883 s each on 16 vCPUs (AMD EPYC, Intel Xeon).", "r²SCAN+rVV10 elastic constants in VASP, 6 runs (98 to 102 atoms): 894 to 1,568 s each on 16 vCPUs (AMD EPYC, Intel Xeon).", "HSE06 levels in VASP, 4 runs (98 to 102 atoms): 146 to 250 s each on 16 vCPUs (AMD EPYC, Intel Xeon).", "r²SCAN optical spectrum in VASP, 4 runs (98 to 102 atoms): 421 to 579 s each on 16 vCPUs (AMD EPYC, Intel Xeon)."]}